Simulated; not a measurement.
{"formula": "Ni3Si", "space_group": "Pm-3m", "property": "the elastic constants, and the bulk, shear and Young's moduli, in a hybrid", "method": {"name": "small strains in a hybrid, starting from the crystal as relaxed in r²SCAN0", "program": "dft", "run_in": "r²SCAN0", "in_general": "The crystal is strained slightly along each independent direction, in the hybrid that relaxed it and its own magnetic order. Each cell's atoms are relaxed on a coarse k-mesh, and r²SCAN's change of stress on a fine one corrects for that, except in a magnetic or correlated insulator, or where a strain nearly closes r²SCAN's gap. The moduli are Hill's means at 0 K. The DFT code relaxes the crystal and each strained cell's atoms, and gives the stresses. Our own scripts combine them and fit the constants."}, "caution": "Some of these results are doubtful; see the notes after them.", "structure": {"cell": {"a": 3.434}, "sites": [["Ni", "3c", 0, 0.5, 0.5], ["Si", "1a", 0, 0, 0]], "relaxed_in": "r²SCAN0", "starting_structure": "a calculated one from the Materials Project"}, "values": {"bulk_modulus_in_GPa": 271, "shear_modulus_in_GPa": 128, "Young's_modulus_in_GPa": 332}, "notes_on_the_results": {"notes": ["The DFT code strained the relaxed crystal in r²SCAN0. Its largest moment is 0.07 μB. Its stresses are corrected for a coarse k-mesh by runs of r²SCAN. r²SCAN has next to no gap there, so that correction is rough. With unscreened exchange a metal's shear constants may be further off.", "Elastic constants in GPa (atoms relaxed under strains of about 2%): C₁₁ = 376, C₁₂ = 218, C₄₄ = 177.", "A polycrystal, by Hill's mean: bulk modulus 271 GPa, shear modulus 128 GPa, Young's modulus 332 GPa, Poisson's ratio 0.30.", "The constants are rough, as the moments change abruptly under strain.", "With 864 k-points on the coarse mesh in place of 729, the bulk and shear moduli are 270 and 136 GPa, and single strains' stiffnesses move by up to 12%.", "Held at the hybrid's lattice and not its own, and with its atoms relaxed, r²SCAN gives a bulk modulus of 273 GPa and a shear modulus of 132 GPa."], "on_the_method": {"caveats": ["The DFT code strained the relaxed crystal in r²SCAN0. Its largest moment is 0.07 μB. Its stresses are corrected for a coarse k-mesh by runs of r²SCAN.", "r²SCAN has next to no gap there, so that correction is rough. With unscreened exchange a metal's shear constants may be further off.", "The constants are rough, as the moments change abruptly under strain.", "With 864 k-points on the coarse mesh in place of 729, the bulk and shear moduli are 270 and 136 GPa, and single strains' stiffnesses move by up to 12%."]}}, "run_times": {"this_calculation": ["r²SCAN relaxation in a fixed cell for the elastic constants, 3 runs (4 atoms, 21×21×21 k-mesh, spin-polarised, 1 step): 42 s to 4.3 min each on 16 vCPUs, summing to 6.4 min.", "r²SCAN0 relaxation in a fixed cell for the elastic constants, 3 runs (4 atoms, 9×9×9 k-mesh, spin-polarised, 1 step): 2.8 to 22 min each on 16 vCPUs, summing to 36 min.", "r²SCAN single point for the elastic constants, 12 runs (4 atoms, spin-polarised): from 7 s (9×9×9 k-mesh) to 44 s (21×21×21 k-mesh) on 4 vCPUs (AMD EPYC), summing to 4.8 min.", "r²SCAN single point for the elastic constants, 4 runs (4 atoms, 21×21×21 k-mesh, spin-polarised): 69 s to 3.5 min each on 16 vCPUs, summing to 7.5 min.", "r²SCAN0 single point for the elastic constants, 2 runs (4 atoms, 864 k-points, spin-polarised): 9.7 to 17 min each on 16 vCPUs.", "Together these used 21 vCPU-hours."]}}